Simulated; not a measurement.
{"formula": "Sc5NiZn4", "space_group": "P4/mmm", "property": "orbital make-up of the electronic states", "method": {"name": "r²SCAN, with Löwdin's projections of the states", "program": "our DFT code", "known_error": "In our tests on 61 crystals, our DFT code and VASP agreed within 0.05 eV on a centre and 1 point on a share nine times in ten, but another choice of orbitals often changes a share by 10 to 60% of itself, and typically moves a centre by 0.1 eV, or by 0.3 for an early metal's d and 0.7 for a metal's p."}, "notes": ["Our DFT code projects the states on free atoms' orbitals, made orthogonal by Löwdin's method, and our own script averages over energy, so counts and shares are approximate.", "A shell's centre is the mean energy of the middle 80% of its filled states, over all its element's atoms, and its marks are the means around their 10% and 90% points. Its count includes its share of the bonds, so a formally empty shell has one too.", "In our tests against measurement (in arXiv:1505.05245 and arXiv:2007.11150), r²SCAN put the d states of Zn and Cd 1.6 to 3.2 eV too high.", "Energies are from the Fermi level, and states are counted down to −12 eV, or −17 for Sc 3d and Zn 3d. A shell may have gaps between its marks, so its centre is a mean and needn't be a level. Weight in a distant band can pull a mark far out, and the centre too.", "Densities of states are of both spins, and are converged to about 5%, except beside narrow peaks and in dips. Those at the Fermi level are averaged over about 0.1 eV, so beside a steep edge they take in its tail.", "The rest of the states lies in shells that aren't named, such as most elements' outer s, or in no orbital, as between the atoms. Most metals' empty p shells aren't projected on, so their neighbours' counts and shares take in part of that weight.", "The d shell of Sc is wide enough to take in part of the neighbours' states, so its weight in the filled states and at the Fermi level can be too high."], "values": {"filled_shells": {"Sc 3d": {"electrons_per_atom": 2.1, "centre_eV": -1.68, "lower_mark_eV": -4.5, "upper_mark_eV": -0.3}, "Ni 3d": {"electrons_per_atom": 8.9, "centre_eV": -2.05, "lower_mark_eV": -2.6, "upper_mark_eV": -1.2}, "Zn 3d": {"electrons_per_atom": 9.9, "centre_eV": -7.26, "lower_mark_eV": -7.4, "upper_mark_eV": -7.1}}, "states_at_the_fermi_level_per_eV_per_atom": 0.71, "mean_states_per_eV_per_atom_in_ranges_from_the_fermi_level": {"−1.5 to 0 eV": 0.67, "−0.3 to 0 eV": 0.65, "0 to 0.3 eV": 0.79, "0 to 1.5 eV": 0.82}, "shares_at_the_fermi_level_percent": {"Sc 3d": 70, "Ni 3d": 6, "Zn 3d": 1, "the rest": 23}, "states_at_the_fermi_level_per_eV_per_atom_of_its_element": {"Sc 3d": 0.99, "Ni 3d": 0.42, "Zn 3d": 0.019}}, "structure": {"cell": {"a": 3.283, "c": 16.571}, "sites": [["Sc", "1a", 0, 0, 0], ["Sc", "2g", 0, 0, 0.2043], ["Sc", "2g", 0, 0, 0.4092], ["Ni", "1d", 0.5, 0.5, 0.5], ["Zn", "2h", 0.5, 0.5, 0.1022], ["Zn", "2h", 0.5, 0.5, 0.306]], "relaxed_in": "r²SCAN", "starting_structure": "a calculated one from the Alexandria database"}, "ground_state": {"method": "r²SCAN", "program": "our DFT code", "energy_above_hull_meV_per_atom": 3, "magnetic_order": "none"}, "notes_on_the_results": {"notes": ["Within 1.5 eV of the Fermi level the density of states, per eV and atom and averaged over about 0.1 eV, is highest (1.17) at +1.45 eV. Within 1.5 eV of the Fermi level it is lowest (0.56) at +0.55 eV."]}, "run_times": {"this_property": ["Our DFT code, r²SCAN single point with density of states (10 atoms, 363 k-points, 1,600-point k-mesh for the density of states): 20 s on 16 vCPUs (AMD EPYC)."]}}